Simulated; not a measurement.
{"step": "CHCO* → CHC* + O*", "face": "Ru(10-15)", "about": "Part of a network of reactions for the thermal atomic layer deposition of Ru on itself. The slab was cut from the crystal at rev-vdW-DF2's lattice (a = 2.711, c = 4.276 Å), and is 7.2 Å thick, with its lowest 50% of atoms held. It has narrow (0001) terraces, between steps of both close-packed sorts. In rev-vdW-DF2's tests of this slab with Cl, CO and an adatom, a finer k-mesh than the energies' moved an energy of adsorption by up to 0.01 eV (0.6%), a wider cell (where the site was the same) by 0.01 eV (0.6%), and more held layers by 0.13 eV (7.0%), where the percentages are of those energies' mean size.", "method": "Plane-wave PAW DFT in our DFT code. rev-vdW-DF2 made the structures and vibrations, from starts that learned potentials proposed, and r²SCAN+rVV10, optB88-vdW and RPBE are single points on those structures. optB88-vdW is close kin to rev-vdW-DF2, so their agreement shows little, and RPBE has no dispersion, so it binds large fragments too weakly. A star marks what is adsorbed. Each fragment is alone in its cell on a clean face, where a film that grows is crowded and rough. Energies are electronic, with no zero-point energy unless they say so. The slab is Ru80, with its lowest 40 atoms held, in a cell of 1.35 nm² by 22.5 Å, with a dipole correction. Its k-mesh is 2×2 shifted for structures and 3×3 for energies, which are extrapolated from a Gaussian smearing of 0.2 eV. Each energy had a search for lower electronic states. rev-vdW-DF2's also tested for a magnet, and the other methods have spin only where it found one. Wavenumbers are with the slab held still, so by the reduced mass the stretch of a bond to one of its atoms is too low, by up to about half where that atom is much the lighter. Reactants and products are each at their lowest found, and apart, from runs that aren't among those timed here. Atoms count as bonded within 1.22 times the sum of their covalent radii plus 0.1 Å, and hollows of different stacking aren't told apart.", "search": "The learned potential PET-MAD began 18 scans and 40 guesses with the bonds half made, and refined the lowest, which it also tried at 24 other places. Another learned potential climbed from 32 copies of the lowest tops. DFT tried 1 of the lowest paths, and a lower one may exist. Moves between sites and conformers are taken to be faster than the step. One calculator jumped between all these structures, which is the likely cause of any warning on its trajectory's energy.", "known_errors": ["Against 15 barriers of small molecules on Ru, Rh, Ir and NiAl, derived from measurements (three are those of functionals that match molecular beams, one of them RPBE), the mean absolute error was 0.41 eV (46% of the mean size) in rev-vdW-DF2, 0.50 (55%) in r²SCAN+rVV10, 0.35 (39%) in optB88-vdW and 0.16 (18%) in RPBE. On average rev-vdW-DF2 put the 7 from the gas 0.56 eV (77%) too low, the 5 splittings on the surface 0.29 eV (31%) too low and the 3 recombinations 0.28 eV (22%) too high. In rev-vdW-DF2, 29 differences between them of over 0.2 eV (0.87 on average) were 58% off, and 86% had the right sign. So rev-vdW-DF2 missed our pass mark (0.2 eV and 25%, with differences under 50% off and 85% right in sign). RPBE met it. Trends between faces are barely tested. No measured case had a halogen, a precursor or a large ligand, or was on Mo or a silicide.", "A random 162 steps were searched again on PET-MAD alone, about three times as hard and from another seed. In rev-vdW-DF2 its top was over 0.1 eV lower (about 14% of a typical barrier) in 24, and that much higher in 11. Only 10 of the lower ones were converged saddles that lead to the products, and those were at most 0.5 eV lower.", "As a test of the program alone, VASP made r²SCAN+rVV10 single points on the same structures for 1099 steps of smaller fragments without spin. Its barriers differed from our DFT code's by a mean 0.004 eV (0.6% of their mean size), and by at most 0.03."], "outcome": "The top is a saddle that was converged on DFT's forces, with a negative curvature along its mode. DFT relaxations from its two sides gave the structures before and after it. Those could stop at 0.05 eV/Å, so either may be a shelf and no true minimum.", "top_above_the_reactants_eV": {"rev-vdW-DF2": 0.64, "r²SCAN+rVV10": 0.7, "optB88-vdW": 0.69, "RPBE": 0.77, "range": "0.13 eV, 19% of their mean size (0.06 eV without RPBE)"}, "reaction_energy_eV": {"rev-vdW-DF2": -1.26, "r²SCAN+rVV10": -1.32, "optB88-vdW": -1.24, "RPBE": -1.25, "range": "0.08 eV, 6% of their mean size (0.08 eV without RPBE)", "signs": "agree"}, "rates": {"about": "By transition-state theory, at kT/h over the highest in free energy of the top and the two sides, with no tunnelling, diffusion or count of equivalent paths. Where two fragments meet, a constant is per site, and is to be multiplied by both coverages. The adsorbate's atoms vibrate harmonically on a rigid slab, with imaginary modes and those under 50 cm⁻¹ raised to that, which understates the entropy of what is loosely bound.", "°C": [200, 300, 400], "forward": {"rev-vdW-DF2_zero_point_change_to_the_top_eV": -0.05, "rev-vdW-DF2_prefactor_over_the_top_at_300_°C_per_s": "4.7e+12", "log10_rate_constant_per_s": {"rev-vdW-DF2": [6.3, 7.4, 8.3], "r²SCAN+rVV10": [5.7, 6.9, 7.8], "optB88-vdW": [5.8, 7.0, 7.9], "RPBE": [4.9, 6.3, 7.3], "range": [1.4, 1.1, 1.0], "range_without_RPBE": [0.6, 0.5, 0.5]}}, "backward": {"rev-vdW-DF2_zero_point_change_to_the_top_eV": -0.01, "rev-vdW-DF2_prefactor_over_the_top_at_300_°C_per_s": "6.4e+12", "log10_rate_constant_per_s": {"rev-vdW-DF2": [-7.4, -3.8, -1.4], "r²SCAN+rVV10": [-8.7, -4.9, -2.3], "optB88-vdW": [-7.7, -4.1, -1.6], "RPBE": [-8.7, -4.9, -2.3], "range": [1.3, 1.1, 0.9], "range_without_RPBE": [1.3, 1.1, 0.9]}}}, "in_rev-vdW-DF2": {"apart": {"CHCO*": "C to 2 Ru; C to 3 Ru; O to 1 Ru", "CHC*": "C to 3 Ru; C to 2 Ru", "O*": "O to 2 Ru"}, "along_the_path": {"before": {"eV_against_the_top_on_the_structures_mesh": -0.62, "parting_C3–O4_Å": 1.36, "bonded": "C to 2 Ru (×2); O to 2 Ru"}, "top": {"eV_against_the_top_on_the_structures_mesh": 0.0, "parting_C3–O4_Å": 1.87, "bonded": "C to 3 Ru (×2); O to 2 Ru"}, "after": {"eV_against_the_top_on_the_structures_mesh": -0.61, "parting_C3–O4_Å": 3.01, "bonded": "C to 3 Ru (×2); O to 2 Ru"}}, "at_the_top": {"bonds_to_the_slab_Å": {"C1–Ru(s)": [2.11, 2.23, 2.37], "C3–Ru(s)": [2.02, 2.1, 2.24], "O4–Ru(s)": [1.98, 2.01]}, "own_bonds_Å": {"C1–H2": 1.09, "C1–C3": 1.4}, "bader_charge_e": -1.31, "bader_charges_e": {"C1": -0.35, "H2": 0.1, "C3": -0.27, "O4": -0.8}, "work_function_eV": {"clean": 4.87, "with_it": 4.88}, "d_band_centre_of_the_bonded_atoms_when_clean_eV": -1.46, "largest_move_of_a_slab_atom_Å": 0.12, "wavenumbers_cm-1": "468i 193 291 305 378 454 479 541 737 912 1226 3054", "structure_Å": "C1 0.00 0.00 0.52; H2 0.06 0.48 1.50; C3 0.86 -1.01 0.07; O4 2.45 -0.85 1.03; Ru(s) 0.96 0.43 -1.45; Ru(s) -1.43 1.44 -0.71; Ru(s) -1.23 -1.22 -0.68; Ru(s) 1.24 -2.35 -1.38; Ru(s) 3.26 0.60 -0.09; Ru(s) 3.53 -2.07 -0.10"}}, "run_times": ["a search for a fragment's poses with the learned potential PET-MAD (84 atoms): 749 s on 16 vCPUs (Intel Xeon).", "a search for a step's saddles with the learned potential PET-MAD (84 atoms): 581 s on 16 vCPUs (Intel Xeon).", "rev-vdW-DF2 search for a saddle and its ends in our DFT code, with the learned potential PET-MAD choosing the steps (84 atoms): 491 s on 16 vCPUs (AMD EPYC).", "rev-vdW-DF2 relaxation of a slab in our DFT code (80 atoms): 45 s on 16 vCPUs (AMD EPYC).", "rev-vdW-DF2 single point on a slab in our DFT code, with a search for lower electronic states, 3 runs (80 to 84 atoms): 29 to 454 s each on 16 vCPUs (AMD EPYC).", "r²SCAN+rVV10 single point on a slab in our DFT code, with a search for lower electronic states, 2 runs (80 to 84 atoms): 156 to 232 s each on 16 vCPUs (AMD EPYC).", "optB88-vdW single point on a slab in our DFT code, with a search for lower electronic states, 2 runs (80 to 84 atoms): 54 to 95 s each on 16 vCPUs (AMD EPYC, Intel Xeon).", "RPBE single point on a slab in our DFT code, with a search for lower electronic states, 2 runs (80 to 84 atoms): 37 to 78 s each on 16 vCPUs (AMD EPYC).", "searches for saddles and their ends with a learned potential, and not DFT (84 atoms): 24 s on one shared H100.", "rev-vdW-DF2 force constants of an adsorbate by finite differences in our DFT code (84 atoms): 730 s on 16 vCPUs (AMD EPYC)."]}